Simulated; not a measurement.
{"formula": "Li3Fe2(PO4)3", "space_group": "P2_1/c", "property": "relaxed structure and formation energy", "method": {"name": "r²SCAN+U (U = 2.5 eV on Fe)", "program": "dft", "known_error": "On oxides and halides with a U in our tests, it missed measured formation enthalpies by 0.03 eV per atom and volumes by 1% on average. Its competing phases and elements may have used any of our builds. Put on one zero, their energies agreed within 0.13 meV per atom in nine of ten, but about one magnetic run in fifty ended in another state."}, "notes": ["A learned potential took the relaxation's first steps, and DFT finished it. No distortion of lower symmetry was looked for, except any that an order of spins or orbitals brings, so the crystal may be unstable against one.", "The hull is built from a list of measured and predicted phases of these elements, in the same method. Most of those were relaxed by a learned potential and then loosely by DFT, which in a few left the potential's cell as it was.", "The energies of the metals with a U, and of O₂, F₂ and Cl₂, each have a shift that is fitted to measured formation enthalpies.", "A label such as Li1 counts that element's sites, in the structure's order.", "The formation energy is relative to bcc Li, Fe's fitted energy, black P (measured enthalpies usually start from red P or else from white P, which lies higher) and O₂'s fitted energy.", "In our tests on oxides, the gap in r²SCAN with a U missed measured ones by 0.5 eV on average, and was about as often too wide as too narrow.", "r²SCAN+U can choose the wrong magnetic order, or give one to a crystal that really has none."], "structure": {"cell": {"a": 8.64, "b": 8.656, "c": 14.846, "beta": 125.39}, "sites": [["Li", "4e", 0.0372, 0.2297, 0.3183], ["Li", "4e", 0.345, 0.5636, 0.2875], ["Li", "4e", 0.384, 0.2314, 0.1854], ["Fe", "4e", 0.1338, 0.5438, 0.3895], ["Fe", "4e", 0.3656, 0.5407, 0.1059], ["P", "4e", 0.0402, 0.0994, 0.6473], ["P", "4e", 0.2528, 0.6099, 0.6482], ["P", "4e", 0.4571, 0.2442, 0.0036], ["O", "4e", 0.0105, 0.2416, 0.1801], ["O", "4e", 0.0648, 0.5257, 0.2292], ["O", "4e", 0.0938, 0.597, 0.6647], ["O", "4e", 0.1226, 0.5549, 0.9688], ["O", "4e", 0.1766, 0.5877, 0.5275], ["O", "4e", 0.2328, 0.0978, 0.6622], ["O", "4e", 0.267, 0.1611, 0.9239], ["O", "4e", 0.3414, 0.726, 0.1865], ["O", "4e", 0.3807, 0.6298, 0.4239], ["O", "4e", 0.4083, 0.0134, 0.2174], ["O", "4e", 0.4373, 0.1633, 0.5853], ["O", "4e", 0.4927, 0.1535, 0.4339]], "relaxed_in": "r²SCAN+U (U = 2.5 eV on Fe)", "before_relaxation": {"source": "a calculated one from the Materials Project", "space_group": "P2_1/c", "cell": {"a": 8.715, "b": 8.749, "c": 15.031, "beta": 125.25}, "sites": [["Li", "4e", 0.038, 0.2287, 0.3184], ["Li", "4e", 0.346, 0.5634, 0.2875], ["Li", "4e", 0.3836, 0.2315, 0.1857], ["Fe", "4e", 0.1349, 0.5428, 0.3901], ["Fe", "4e", 0.3646, 0.5402, 0.1053], ["P", "4e", 0.039, 0.0994, 0.6472], ["P", "4e", 0.2535, 0.6094, 0.6478], ["P", "4e", 0.458, 0.2446, 0.0038], ["O", "4e", 0.0106, 0.2405, 0.1787], ["O", "4e", 0.0652, 0.5232, 0.2307], ["O", "4e", 0.0928, 0.597, 0.6627], ["O", "4e", 0.124, 0.5524, 0.967], ["O", "4e", 0.1813, 0.5846, 0.5288], ["O", "4e", 0.2304, 0.0962, 0.6606], ["O", "4e", 0.2687, 0.161, 0.9247], ["O", "4e", 0.3405, 0.7261, 0.185], ["O", "4e", 0.3797, 0.6311, 0.4235], ["O", "4e", 0.4099, 0.0122, 0.2187], ["O", "4e", 0.437, 0.1632, 0.5847], ["O", "4e", 0.4931, 0.1539, 0.4341]]}}, "values": {"formation_energy_eV_per_atom": -2.388, "energy_above_hull_meV_per_atom": 0, "band_gap_eV": 2.8, "gap_is_direct": true, "least_direct_gap_eV": 2.8, "density_g_per_cm3": 3.06, "volume_Å3_per_atom": 11.31, "magnetic_order": "antiferromagnetic", "kind_of_order_is_decided_in_this_method": true, "net_moment_μB_per_formula_unit": 0.0, "dimensions_of_bonding": 3, "is_polar": false, "nearest_neighbours_Å": {"P–O": 1.51, "Li–O": 1.87, "Fe–O": 1.9}, "neighbours": {"Li1 and Li3": "4 O at 1.87 to 2.01 Å [LiO₄, with angles of 81 to 142°]", "Li2": "5 O at 1.95 to 2.22 Å", "Fe1 and Fe2": "6 O at 1.90 to 2.19 Å [FeO₆ octahedron, uneven bonds, angles 73 to 100°]", "P1, P2 and P3": "4 O at 1.51 to 1.56 Å", "O1, O3, O7, O9 and O11": "1 P at 1.53 to 1.54 Å, 1 Li at 1.92 to 2.01 Å and 1 Fe at 1.95 to 2.04 Å", "O2, O6 and O8": "1 P at 1.55 to 1.56 Å, 2 Li at 1.87 to 2.07 Å and 1 Fe at 2.08 to 2.14 Å", "O4, O5 and O12": "1 P at 1.51 to 1.52 Å and 1 Fe at 1.90 to 1.91 Å (P–O–Fe 158 to 168°)", "O10": "1 P at 1.55 Å, 2 Li at 1.93 and 2.22 Å and 1 Fe at 2.19 Å"}, "shortest_distances_of_other_pairs_Å": {"Li–Li": 2.58, "Li–Fe": 2.81}, "lowest_mixture_of_other_formulas": [{"formula": "LiFeP2O7", "space_group": "P2_1", "share_of_atoms": 0.66, "formation_energy_eV_per_atom": -2.387, "structure_is_from": "the Materials Project"}, {"formula": "Li3PO4", "space_group": "Pmn2_1", "share_of_atoms": 0.24, "formation_energy_eV_per_atom": -2.662, "structure_is_from": "the Materials Project"}, {"formula": "Fe2O3", "space_group": "R-3c", "share_of_atoms": 0.1, "formation_energy_eV_per_atom": -1.703, "structure_is_from": "the Materials Project"}], "energy_above_that_mixture_meV_per_atom": -4}, "measured": ["Measured on Li3Fe2P3O12 (R-3): volume 11.21 Å³/atom (diffraction)."], "notes_on_the_results": {"notes": ["Through its 4 O, Li1 shares edges with 2 Fe, and corners with 1 Li (Li–O–Li 101°) and 4 P. Through its 5 O, Li2 shares a face with 1 Fe, edges with 1 Li, 1 Fe and 1 P, and corners with 2 Li (Li–O–Li 101 to 117°) and 3 P. Through its 4 O, Li3 shares edges with 1 Li and 2 Fe, and corners with 1 Li (Li–O–Li 117°) and 4 P. Through its 6 O, Fe1 shares edges with 3 Li, and corners with 6 P. Through its 6 O, Fe2 shares a face with 1 Li, edges with 2 Li, and corners with 6 P. Through its 4 O, P1 shares an edge with 1 Li, and corners with 3 Li and 4 Fe. Through its 4 O, P2 shares corners with 5 Li and 4 Fe. Through its 4 O, P3 shares corners with 3 Li and 4 Fe.", "Another structure of this formula, a measured one (COD 4002254) in space group R-3, lies 4 meV per atom above the crystal, which counts as a tie, and has nearly the same volume.", "Occupations of the d shells' natural orbitals, out of 1 for each spin, with U = 2.5 eV on Fe: Fe1, majority 1.00, 0.99 × 4 and minority 0.21 × 2, 0.10 × 2, 0.08; Fe2, majority 1.00, 0.99 × 4 and minority 0.22, 0.20, 0.11, 0.10, 0.08.", "The band gap is direct, at Γ. The conduction bands are as low at the zone-boundary point k = (0.5, 0, 0), to within 0.01 eV. Here k is in the reciprocal axes of the conventional cell."]}, "run_times": {"relaxation_and_ground_state": ["The learned potential PET-OMat, first guess at the structure, which DFT may not use (80 atoms): 23 s on 4 vCPUs (AMD EPYC).", "r²SCAN+U single point, 59 runs: from 15 s (80 atoms, 12 k-points, spin-polarised, light settings) to 3.6 min (80 atoms, 48 k-points, spin-polarised) on 16 vCPUs, summing to 47 min.", "r²SCAN+U relaxation (80 atoms, 12 k-points, spin-polarised, 6 steps): 56 s on 16 vCPUs (Intel Xeon).", "r²SCAN+U single point with band energies, 2 runs (80 atoms, 48 k-points, spin-polarised): 5.2 min (bands at 47 k-points) and 9.3 min (bands at 81 k-points) on 16 vCPUs (Intel Xeon).", "Together these used 17 vCPU-hours."]}}